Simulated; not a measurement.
{"formula": "Ti6PdGe2", "space_group": "P-62m", "property": "magnetic moments under pressure", "method": {"name": "r²SCAN, from cells of slightly less and more volume with the shape and atoms relaxed, at 0 K", "program": "dft", "known_error": "In our tests of r²SCAN on three strongly magnetic metals, the net moment's fall with pressure was within 12% of the measured one in two of them, but three times too small in YFe₂, and in 29 crystals whose d ln m/d ln V was 1 or more, another meta-GGA found no magnetic order in half, and typically differed by a factor of two in the rest."}, "notes": ["The remaining notes are on the crystal's structure and ground state.", "r²SCAN can give a metal moments that are too large, or that the real one lacks, and can choose the wrong order."], "values": {"log_moment_slope_with_log_volume": 3.86, "hydrostatic_bulk_modulus_GPa": 132}, "structure": {"cell": {"a": 7.191, "c": 3.306}, "sites": [["Ti", "3f", 0.4082, 0, 0], ["Ti", "3g", 0.7321, 0, 0.5], ["Pd", "1a", 0, 0, 0], ["Ge", "2d", "1/3", "2/3", 0.5]], "relaxed_in": "r²SCAN", "starting_structure": "a guess, made by putting other elements into a structure that a learned potential had relaxed, and scaling its cell"}, "ground_state": {"method": "r²SCAN", "program": "dft", "energy_above_hull_meV_per_atom": 69, "magnetic_order": "antiferromagnetic"}, "notes_on_the_results": {"notes": ["With 2% less and more volume (steps of 0.02 in ln V), and the shape and atoms relaxed, in the same magnetic order, the pressure changes by +2.74 and −2.52 GPa, which is a bulk modulus of 132 GPa. Each 1% of volume changes a by 0.24% and c by 0.51%.", "The integral of the spin density's size, which is 0.36 μB per atom, changes by −7.99% when squeezed and by +7.44% when stretched, so d ln m/d ln V is 3.86."]}, "run_times": {"this_property": ["r²SCAN relaxation in a fixed cell, 8 runs (18 atoms, 300 k-points, spin-polarised): from 48 s (1 step) to 2.1 min (4 steps) on 16 vCPUs (AMD EPYC), summing to 12 min."]}}